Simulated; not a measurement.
{"material": "amorphous Zn₀.₆Sc₀.₄O₁.₂ on GaN", "family": "amorphous insulators on GaN and silicon carbide", "design": {"channel": "GaN", "host": "Zn", "guest": "Sc", "share": 0.4, "nitrogen": 0}, "what": "one cell of amorphous Zn₀.₆Sc₀.₄O₁.₂", "formula": "Sc22Zn33O66", "method": "Quenched from the melt with the learned potential PET-MAD, which also gave the vibrations, and relaxed with its cell in r²SCAN (our DFT code). The gap with vibrations is from one snapshot, so its difference from the gap at rest is noisy. A gap is at Γ. It passes over one filled level for every 20 anions, and up to as many empty ones that are spread over fewer than ten atoms. The optical permittivity is from r²SCAN in VASP.", "check_against_measurements": {"summary": "Barriers for holes were compared with 18 photoemission values from three groups, mostly of simple oxides on GaN. A change of insulator within one group's values was 0.63 eV off, against 1.03 eV for predicting no change, but among the metal oxides alone it was hardly better than predicting no change. Barriers for electrons failed the same check (1.6 eV off, no better than no change), and oxynitrides, the interface's own dipole and the other properties are unchecked.", "properties": {"barrier for holes": {"bar": "missed, with an error in a change of 0.63 eV, where 0.5 was allowed and predicting no change gives 1.03", "least_change_taken_as_resolved": "0.65 eV"}}, "failed": {"barrier for electrons": "an error in a change of 1.63 eV, against a bar of 0.50 and 1.60 for predicting no change"}}, "known_limit": "Against 12 measured cases on GaN and SiC, ten of this method's conduction edges were within about 0.8 eV, as often high as low. MgO's was about 3 eV too low, and that of an oxide of Al and Ti 1.5 eV too high. So a change in the barrier for electrons between insulators was no better than predicting none.", "caveats": ["By our own rule, a cell is partly crystallised if its cations' strongest Bragg peak is over half a perfect crystal's. Glassy ones have 0.15 to 0.4 of it, and some lie between.", "The hybrid's gaps of these glasses can miss those of real films by about 2 eV either way. Silica's is 9.9 eV against a measured 8.9 (Afanas'ev and Stesmans, 2000), and MgO's barriers on GaN are 2.3 eV for holes and 0.1 for electrons, against a measured 1.2 and 2.8 (Supardan and colleagues, 2019)."], "quench_ps": 15.6, "partly_crystallised": false, "density_g_cm3": 4.724, "optical_permittivity_zz": 4.071, "gap_ev": {"r2scan": 2.809, "hse06": 3.997, "dielectric_dependent_pbe0": 4.687, "dielectric_dependent_pbe0_with_vibrations": 4.459}, "cations": {"Sc": {"anions_around": 5.773, "median_bond_angstrom": 2.111}, "Zn": {"anions_around": 4.03, "median_bond_angstrom": 1.975}}, "largest_force_left_ev_angstrom": 0.043, "structure_from_learned_potential": {"lattice_angstrom": [[11.384, 0.0, 0.0], [0.0, 11.384, 0.0], [0.0, 0.0, 11.384]], "sites_fractional": [["O", 0.0108, 0.5249, 0.3309], ["Zn", 0.0017, 0.5364, 0.9643], ["O", 0.46, 0.9718, 0.6542], ["Zn", 0.1402, 0.3144, 0.6494], ["Zn", 0.1615, 0.7069, 0.84], ["Zn", 0.785, 0.7877, 0.5266], ["Sc", 0.6419, 0.132, 0.9067], ["O", 0.7921, 0.8237, 0.6969], ["O", 0.2678, 0.6287, 0.2328], ["O", 0.9571, 0.9373, 0.864], ["Zn", 0.4961, 0.1687, 0.3964], ["Sc", 0.3976, 0.0655, 0.1991], ["Zn", 0.2146, 0.929, 0.368], ["Zn", 0.5235, 0.5356, 0.9793], ["O", 0.9052, 0.3165, 0.1862], ["O", 0.8353, 0.7601, 0.297], ["Sc", 0.4174, 0.641, 0.7643], ["O", 0.5969, 0.3749, 0.6109], ["Sc", 0.7913, 0.7356, 0.1205], ["Zn", 0.247, 0.3566, 0.0913], ["O", 0.0057, 0.6475, 0.8204], ["Sc", 0.5766, 0.8252, 0.9497], ["Sc", 0.4986, 0.3122, 0.1128], ["Zn", 0.4252, 0.1332, 0.6478], ["Sc", 0.0214, 0.0778, 0.5065], ["O", 0.0931, 0.8215, 0.2848], ["Sc", 0.7342, 0.2363, 0.6179], ["Zn", 0.6148, 0.586, 0.3159], ["O", 0.1346, 0.4855, 0.0669], ["O", 0.8759, 0.3297, 0.6527], ["Zn", 0.3066, 0.8849, 0.0363], ["O", 0.288, 0.4302, 0.4175], ["Sc", 0.9492, 0.3559, 0.4993], ["O", 0.4271, 0.9351, 0.9291], ["O", 0.5514, 0.0374, 0.2952], ["O", 0.6558, 0.9682, 0.8628], ["O", 0.8775, 0.1889, 0.4653], ["Sc", 0.3675, 0.1179, 0.9275], ["O", 0.25, 0.0533, 0.8093], ["O", 0.2824, 0.7685, 0.7366], ["O", 0.1122, 0.2428, 0.4943], ["O", 0.5248, 0.4543, 0.3748], ["Sc", 0.76, 0.4136, 0.1145], ["Zn", 0.0566, 0.7805, 0.1142], ["Zn", 0.8771, 0.9751, 0.7137], ["Zn", 0.0319, 0.7979, 0.5029], ["O", 0.1354, 0.9305, 0.5219], ["Zn", 0.5596, 0.873, 0.2448], ["O", 0.1472, 0.2799, 0.8118], ["O", 0.034, 0.1334, 0.0103], ["O", 0.7082, 0.2616, 0.8029], ["O", 0.6486, 0.1952, 0.4588], ["Zn", 0.6723, 0.1167, 0.1742], ["O", 0.3885, 0.2272, 0.5149], ["Zn", 0.2013, 0.5236, 0.5388], ["Sc", 0.1299, 0.1216, 0.1687], ["Zn", 0.664, 0.344, 0.3716], ["O", 0.6382, 0.8845, 0.5037], ["O", 0.1698, 0.6806, 0.4944], ["O", 0.3957, 0.4686, 0.1183], ["O", 0.7432, 0.5637, 0.2052], ["O", 0.618, 0.4074, 0.0112], ["O", 0.5566, 0.7558, 0.757], ["Zn", 0.716, 0.6849, 0.7741], ["Sc", 0.4357, 0.4279, 0.5401], ["O", 0.7773, 0.1379, 0.0253], ["O", 0.6589, 0.294, 0.2073], ["O", 0.0021, 0.0879, 0.6787], ["O", 0.9132, 0.8865, 0.1109], ["O", 0.3463, 0.2925, 0.9755], ["O", 0.5205, 0.1394, 0.0531], ["Zn", 0.3525, 0.9196, 0.7734], ["O", 0.7861, 0.5437, 0.7195], ["O", 0.0242, 0.0698, 0.2977], ["O", 0.1619, 0.2881, 0.2214], ["Zn", 0.0438, 0.4217, 0.2044], ["Sc", 0.6271, 0.9233, 0.6911], ["O", 0.259, 0.5625, 0.8722], ["O", 0.5199, 0.7224, 0.318], ["Sc", 0.2573, 0.2549, 0.383], ["O", 0.1921, 0.7645, 0.0097], ["O", 0.4811, 0.1874, 0.8012], ["O", 0.7976, 0.4341, 0.4355], ["O", 0.3833, 0.887, 0.1886], ["Zn", 0.1262, 0.6505, 0.3288], ["Sc", 0.2844, 0.6088, 0.0489], ["Sc", 0.9212, 0.9167, 0.2861], ["O", 0.2939, 0.4142, 0.6549], ["Zn", 0.701, 0.5076, 0.5742], ["Sc", 0.5163, 0.7499, 0.494], ["Sc", 0.729, 0.0327, 0.4484], ["Sc", 0.2915, 0.396, 0.8309], ["O", 0.3616, 0.8389, 0.4442], ["O", 0.7876, 0.044, 0.2772], ["O", 0.0544, 0.4632, 0.5992], ["Zn", 0.2583, 0.8061, 0.573], ["Sc", 0.0897, 0.1089, 0.83], ["O", 0.8925, 0.9377, 0.471], ["O", 0.92, 0.6762, 0.5229], ["Zn", 0.8898, 0.185, 0.2922], ["O", 0.8804, 0.4084, 0.9626], ["O", 0.4105, 0.2456, 0.2568], ["Zn", 0.3512, 0.7578, 0.2934], ["Zn", 0.9177, 0.2519, 0.02], ["O", 0.6457, 0.8417, 0.1092], ["Sc", 0.8541, 0.5999, 0.3694], ["Zn", 0.8241, 0.3947, 0.8026], ["O", 0.4664, 0.4757, 0.82], ["O", 0.6808, 0.6443, 0.4749], ["Zn", 0.9533, 0.5843, 0.668], ["Zn", 0.5607, 0.3459, 0.7822], ["O", 0.7404, 0.7249, 0.9384], ["O", 0.2673, 0.0634, 0.0708], ["Zn", 0.3733, 0.4929, 0.2867], ["Zn", 0.8882, 0.0095, 0.0008], ["Zn", 0.9044, 0.7752, 0.8903], ["O", 0.7347, 0.0607, 0.6384], ["O", 0.945, 0.6649, 0.0578], ["O", 0.2586, 0.081, 0.3116], ["O", 0.4481, 0.6814, 0.9716], ["O", 0.4402, 0.6086, 0.5861]]}, "structure_after_r2scan": {"lattice_angstrom": [[11.493, -0.101, -0.037], [-0.101, 11.272, 0.179], [-0.037, 0.179, 11.405]], "sites_fractional": [["O", 0.0105, 0.5211, 0.3349], ["Zn", 0.0005, 0.5383, 0.9657], ["O", 0.4623, 0.9743, 0.6553], ["Zn", 0.1436, 0.3075, 0.6495], ["Zn", 0.1632, 0.7058, 0.8366], ["Zn", 0.7869, 0.786, 0.5294], ["Sc", 0.635, 0.1305, 0.9101], ["O", 0.7919, 0.8226, 0.6984], ["O", 0.2667, 0.6277, 0.2314], ["O", 0.953, 0.9399, 0.8688], ["Zn", 0.4983, 0.1685, 0.3932], ["Sc", 0.3949, 0.0674, 0.1988], ["Zn", 0.2139, 0.9246, 0.3658], ["Zn", 0.5197, 0.5378, 0.9793], ["O", 0.9044, 0.3201, 0.1854], ["O", 0.835, 0.7587, 0.2969], ["Sc", 0.4179, 0.6421, 0.7612], ["O", 0.594, 0.3756, 0.6116], ["Sc", 0.7915, 0.7379, 0.1205], ["Zn", 0.2458, 0.3592, 0.089], ["O", 0.0067, 0.6491, 0.8182], ["Sc", 0.5755, 0.8244, 0.95], ["Sc", 0.4971, 0.3143, 0.1108], ["Zn", 0.4292, 0.1371, 0.6457], ["Sc", 0.0238, 0.0743, 0.5071], ["O", 0.0928, 0.8212, 0.2819], ["Sc", 0.7296, 0.238, 0.62], ["Zn", 0.6181, 0.5894, 0.3138], ["O", 0.1336, 0.4879, 0.0662], ["O", 0.8742, 0.326, 0.6549], ["Zn", 0.3048, 0.8882, 0.035], ["O", 0.2889, 0.4313, 0.4157], ["Sc", 0.9502, 0.3541, 0.5012], ["O", 0.4292, 0.939, 0.9303], ["O", 0.5502, 0.0397, 0.2906], ["O", 0.6547, 0.9692, 0.8607], ["O", 0.88, 0.1866, 0.4653], ["Sc", 0.3627, 0.12, 0.9264], ["O", 0.2438, 0.043, 0.817], ["O", 0.2854, 0.7692, 0.7342], ["O", 0.1141, 0.2418, 0.4943], ["O", 0.5251, 0.4553, 0.3732], ["Sc", 0.7594, 0.4158, 0.1121], ["Zn", 0.0568, 0.7847, 0.1128], ["Zn", 0.8757, 0.9754, 0.7164], ["Zn", 0.0342, 0.7936, 0.507], ["O", 0.1373, 0.9273, 0.52], ["Zn", 0.5579, 0.8765, 0.2382], ["O", 0.1528, 0.2726, 0.8123], ["O", 0.0299, 0.134, 0.0128], ["O", 0.703, 0.2606, 0.8035], ["O", 0.6484, 0.1953, 0.46], ["Zn", 0.672, 0.1182, 0.1761], ["O", 0.3917, 0.2281, 0.5096], ["Zn", 0.2014, 0.5191, 0.5376], ["Sc", 0.1292, 0.1213, 0.1692], ["Zn", 0.6642, 0.3469, 0.3694], ["O", 0.6398, 0.8854, 0.5063], ["O", 0.1704, 0.679, 0.4946], ["O", 0.3948, 0.4704, 0.1158], ["O", 0.7447, 0.5633, 0.2061], ["O", 0.6175, 0.4113, 0.0093], ["O", 0.5591, 0.7543, 0.7601], ["Zn", 0.7172, 0.6813, 0.779], ["Sc", 0.4362, 0.4276, 0.5372], ["O", 0.7722, 0.1389, 0.0271], ["O", 0.6576, 0.296, 0.2071], ["O", 0.0058, 0.084, 0.6786], ["O", 0.9134, 0.8889, 0.1135], ["O", 0.3452, 0.2946, 0.9774], ["O", 0.515, 0.1423, 0.0526], ["Zn", 0.3539, 0.9218, 0.775], ["O", 0.786, 0.5424, 0.7206], ["O", 0.0244, 0.0714, 0.3004], ["O", 0.162, 0.2889, 0.2205], ["Zn", 0.0458, 0.4232, 0.2065], ["Sc", 0.6269, 0.9218, 0.6912], ["O", 0.2607, 0.5624, 0.8711], ["O", 0.5204, 0.7225, 0.3146], ["Sc", 0.2579, 0.2541, 0.3824], ["O", 0.1904, 0.7663, 0.0067], ["O", 0.4749, 0.191, 0.8001], ["O", 0.7967, 0.432, 0.4406], ["O", 0.3844, 0.8873, 0.1858], ["Zn", 0.1283, 0.6489, 0.3292], ["Sc", 0.2834, 0.6121, 0.0472], ["Sc", 0.9199, 0.9174, 0.2875], ["O", 0.296, 0.4122, 0.6528], ["Zn", 0.7017, 0.5081, 0.5758], ["Sc", 0.5199, 0.7493, 0.4889], ["Sc", 0.7349, 0.0358, 0.4517], ["Sc", 0.2916, 0.3953, 0.8301], ["O", 0.3645, 0.8379, 0.4402], ["O", 0.7881, 0.0446, 0.2793], ["O", 0.0555, 0.4586, 0.6027], ["Zn", 0.264, 0.8043, 0.57], ["Sc", 0.0864, 0.101, 0.8342], ["O", 0.8938, 0.934, 0.4722], ["O", 0.92, 0.6729, 0.524], ["Zn", 0.8926, 0.1865, 0.2932], ["O", 0.879, 0.4096, 0.9616], ["O", 0.4098, 0.2467, 0.2558], ["Zn", 0.3524, 0.7555, 0.2926], ["Zn", 0.9166, 0.2525, 0.0237], ["O", 0.6482, 0.8442, 0.108], ["Sc", 0.8559, 0.5983, 0.371], ["Zn", 0.8239, 0.3902, 0.8035], ["O", 0.4653, 0.4771, 0.8215], ["O", 0.6825, 0.6449, 0.4725], ["Zn", 0.9544, 0.5781, 0.67], ["Zn", 0.5604, 0.3504, 0.7836], ["O", 0.7386, 0.7239, 0.9412], ["O", 0.2641, 0.064, 0.0714], ["Zn", 0.3762, 0.4932, 0.2834], ["Zn", 0.8815, 0.012, 0.0016], ["Zn", 0.9056, 0.7723, 0.8919], ["O", 0.7383, 0.0609, 0.6387], ["O", 0.9445, 0.6692, 0.054], ["O", 0.2575, 0.08, 0.3104], ["O", 0.4457, 0.6843, 0.9725], ["O", 0.4435, 0.6097, 0.5852]]}, "run_times": ["r²SCAN and HSE06 on the channel's crystal in our DFT code (4 atoms): 11 s on 16 vCPUs (Intel Xeon).", "melt, quench and vibrations of the glass with PET-MAD, 6 runs (121 atoms): 1,532 to 2,779 s each on 4 vCPUs (AMD EPYC, Intel Xeon).", "r²SCAN relaxation of the glass in our DFT code, 6 runs (121 atoms): 198 to 556 s each on 16 vCPUs (AMD EPYC, Intel Xeon).", "levels of the glass in our DFT code, once with HSE06 and twice with dielectric-dependent PBE0, 6 runs (121 atoms): 420 to 1,261 s each on 16 vCPUs (AMD EPYC, Intel Xeon).", "melt and quench of the insulator on the channel with PET-MAD, 10 runs (309 atoms): 1,055 to 1,613 s each on 16 vCPUs (AMD EPYC, Intel Xeon).", "r²SCAN relaxation of the stack in our DFT code, 10 runs (399 atoms): 296 to 3,161 s each on 16 vCPUs (AMD EPYC, Intel Xeon)."]}